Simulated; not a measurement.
{"property": "adsorption energy", "adsorbate": "HfCl4", "adsorbate_name": "hafnium tetrachloride", "adsorbate_formula": "Cl4Hf", "surface": "Ru(0001), with a quarter layer of O in hcp hollows (2×2)", "series": ["Adsorption of compounds of Hf on Ru(0001), with a quarter layer of O in hcp hollows (2×2), changing the ligands", "Adsorption of the compounds MCl4 on Ru(0001), with a quarter layer of O in hcp hollows (2×2), changing the central atom M", "Adsorption of HfCl4 on metals with adsorbed O, changing the metal, with its usual cover of O", "Adsorption of HfCl4 on the metals, nitrides and oxides that meet in selective deposition, changing the surface", "Adsorption of HfCl4 on Ru(0001), changing how the surface is ended"], "definition": "The energy of the slab with one adsorbate, less those of the relaxed clean slab and the free adsorbate, so that a negative one means binding. It has no zero-point, thermal or spin–orbit term.", "method": "Plane-wave PAW DFT, with a dipole correction and Gaussian smearing of 0.2 eV, extrapolated to none. r²SCAN+rVV10 relaxed the slabs at a cutoff of 570 eV with a shifted 2×2 mesh, and their energies are single points with a shifted 3×3 mesh. rev-vdW-DF2 and vdW-DF2 each relaxed the lowest structure and its references again, with no search of its own (so a looser form may be lower in it) and with the slab scaled to its own lattice, at 510 eV (570 for vdW-DF2). The free adsorbate is in a box, at Γ with 0.01 eV of smearing. The DFT code's cutoffs are the middle of a smooth edge, and its single points have its search for lower electronic states. The slab's runs have no spin.", "slab": "The slab was cut from the bulk crystal, with 4 atomic layers. The lowest 2 are held at the bulk's places. Its cell has 64 Ru and 4 O, and one adsorbate on one side, which is 0.99 per nm².", "search": "The learned potential PET-MAD with D3 and another learned potential proposed poses from 208 starts and 72 further moves. DFT took a few steps in 10 trials, and went on to relax 5. The search was for the whole molecule, and didn't look for its reactions, whose products may lie much lower. Starts were put in contact, so a barrier may lie between the gas and a structure here.", "known_errors": "This sort of face wasn't checked against measurements. On others r²SCAN+rVV10 mostly bound small adsorbates too strongly, with mean errors of 23% for atoms, radicals and CO on bare metals, 31% for other molecules there and 41% on bare conducting compounds. Against the RPA on its own structures, on Cu, Ru, Mo and TiN, r²SCAN+rVV10 bound molecules more strongly by 0.42 eV on average (44%, in 38 cases), and atoms and radicals by 0.45 eV (12%, in 17). rev-vdW-DF2 did so by 21% and 13%. In 70 random cases, two searches that were at least as thorough as this one differed by over 0.05 eV in five (by up to 1.2 eV, or about 50%), and in a sixth only one of them found a minimum with the molecule whole. So a lower structure is missed in a few per cent or more. In 25 cases, 1.3 to 2 times the area moved the energy by 0.02 eV on average (1%), and 0.19 at most. On ten metallic faces two more held layers moved CO's and O's energies by 0.06 eV on average (2%), and by 0.13 at most.", "adsorption_energy_eV": {"r²SCAN+rVV10": -2.81, "rev-vdW-DF2": -2.34, "vdW-DF2": -1.65}, "agreement": "The 3 functionals agree on the sign. They span 1.16 eV, or 41% of r²SCAN+rVV10's value.", "log10_of_the_desorption_rate_per_s": {"about": "Only an estimate, which takes the binding energy for the barrier. Its prefactor of 1e16 per second is assumed, and could be off by two or three powers of ten. Each 0.1 eV of error in the energy is about another, and r²SCAN+rVV10 mostly binds too strongly, so the true rate is probably higher, and may lie outside the range. A reaction may come first.", "150 °C": {"r²SCAN+rVV10": -17, "range_over_the_functionals": [-17, -4]}, "300 °C": {"r²SCAN+rVV10": -9, "range_over_the_functionals": [-9, 1]}}, "in_r²SCAN+rVV10": {"geometry": {"about": "A bond here is a distance within 0.4 Å of the sum of two covalent radii, or 0.3 Å with H.", "binding": "Its Hf is bonded to 1 O of the surface; 2 of its Cl are each bonded to 1 Ru of the surface; 1 of its Cl is bonded to 2 Ru of the surface.", "bonds_to_the_surface": {"adsorbate Hf (which had bonds to 4 Cl) to surface O (which had bonds to 3 Ru)": {"ang": [2.01], "bond_index_ICOBI": [0.77]}, "adsorbate Cl (which had bonds to 1 Hf) to surface Ru": {"ang": [2.49, 2.49], "bond_index_ICOBI": [0.29, 0.29]}, "adsorbate Cl (which had bonds to 1 Hf) to surface Ru (which had 1 O among its neighbours)": {"ang": [2.76, 2.76], "bond_index_ICOBI": [0.12, 0.12]}}, "height_of_its_lowest_Cl_over_the_outermost_O_ang": 1.27, "its_most_changed_bonds_free_and_adsorbed_ang": {"Hf–Cl": [[2.3, 2.52], [2.3, 2.52], [2.3, 2.468], [2.3, 2.327]]}, "largest_move_in_the_slab_but_for_H_ang": {"O": 0.22}, "shortest_distance_to_its_periodic_images_ang": 5.76}, "parts_of_the_energy_eV": {"straining_the_slab": 0.56, "straining_the_adsorbate": 2.02, "between_its_periodic_images_without_the_slab": -0.01, "joining_the_two_in_those_shapes": -5.38}, "rVV10's_term_within_the_whole_eV": -0.83, "bader_charges_e": {"net_on_the_adsorbate's_atoms": 0.0, "at_its_closest_bonds_before_and_after": {"adsorbate Hf (which had bonds to 4 Cl)": [2.39, 2.4], "surface O (which had bonds to 3 Ru)": [-0.93, -1.12], "surface Ru": [-0.01, 0.11], "adsorbate Cl (which had bonds to 1 Hf)": [-0.6, -0.6]}}, "dipole_of_the_free_adsorbate_debye": 0.01, "work_function_clean_and_covered_eV": [5.29, 5.45], "d_band_centre_of_the_clean_site_from_the_fermi_level_eV": {"Ru": -1.64}, "vibrations": {"about": "Harmonic and unscaled. The slab is fixed but for atoms bonded to the adsorbate (unless 6.5 or more times as heavy as their partner), so some modes are partly the slab's. The zero-point change is with all of it fixed. The adsorbed list has only modes with over 12% of their kinetic energy on the adsorbate, so it may lack the Hf–O stretching against the surface, in which mostly the slab's lighter atom moves. Modes against the surface are rough, and those under 100 cm⁻¹ aren't listed.", "free_per_cm": [398, 396, 396, 383, 103, 103, 103, 103, 103], "adsorbed_per_cm": [368, 274, 256, 251, 239, 224, 161, 161, 149, 130, 122, 100], "change_of_zero_point_energy_on_adsorption_eV": 0.02}, "other_relaxed_structures": [{"binding": "Its Hf is bonded to 1 O of the surface; 2 of its Cl are each bonded to 1 Ru of the surface; 1 of its Cl is bonded to 2 Ru of the surface. Within the slab 1 Ru–O bond opened and 1 Ru–O bond formed.", "closest_bonds": ["adsorbate Hf (which had bonds to 4 Cl) to surface O (which had bonds to 3 Ru), 1.99 Å", "adsorbate Cl (which had bonds to 1 Hf) to surface Ru, 2.48 Å"], "energy_from_the_same_zero_eV": -2.79}, {"binding": "It is split into Cl3Hf (bonded to the surface's O and Ru) and Cl (bonded to the surface's Ru). Within the adsorbate 1 Hf–Cl bond opened.", "energy_from_the_same_zero_eV": -2.25}], "structure": {"about": "In Å, from the slab's nearest atom, with z along the outward normal.", "cell_ang": [[10.788, 0.0, 0.0], [-5.394, 9.343, 0.0], [0.0, 0.0, 28.0]], "adsorbate": ["Hf 0.00 1.56 1.27", "Cl 0.00 4.02 1.11", "Cl -0.01 0.71 3.44", "Cl -2.52 1.54 1.09", "Cl 2.51 1.54 1.09"], "nearest_atoms_of_the_slab": ["O 0.00 0.00 0.00", "Ru 2.67 1.54 -1.39", "Ru -2.68 1.54 -1.39", "Ru 0.00 1.56 -1.47", "Ru 1.28 3.86 -1.33", "Ru -1.29 3.86 -1.33", "O 2.75 4.69 -0.25", "O -2.75 4.69 -0.25", "Ru -0.01 6.24 -1.43", "O -5.40 -0.02 -0.23", "Ru 1.40 -0.83 -1.37", "Ru -1.41 -0.83 -1.37", "Ru 3.96 -0.83 -1.35", "Ru -3.96 -0.84 -1.35", "Ru -4.14 3.84 -1.36", "Ru 4.14 3.84 -1.36", "Ru 5.39 1.63 -1.35"]}}, "as_the_other_functionals_relaxed_it": {"rev-vdW-DF2": {"lattice_longer_by_percent": 0.5, "bond_from_its_Hf_to_O_ang": 2.02}, "vdW-DF2": {"lattice_longer_by_percent": 3.6, "binding": "Its Hf is bonded to 1 O of the surface; 2 of its Cl are each bonded to 1 Ru of the surface.", "bond_from_its_Hf_to_O_ang": 2.1}}, "orbital_levels_from_the_vacuum_eV": {"about": "An empty level within 1.2 eV of the vacuum is left out.", "r²SCAN+rVV10": {"free_adsorbate": {"highest_filled": -8.66, "lowest_empty": -2.77}}}, "runs_below": "They are those on the slab with its adsorbate, and any that ran out of memory. The references' had like inputs, and are left out with their warnings. The first steps were stopped after six on purpose, which the DFT code can call a failure.", "run_times": ["relaxations with a learned potential, and not DFT, 2 runs (73 atoms): 2 to 21 s each on one shared H100.", "anneals by molecular dynamics, and relaxations with a learned potential, and not DFT (73 atoms): 31 s on one shared H100.", "search for poses with the learned potential PET-MAD-S 1.6.0 and D3 (73 atoms): 601 s on 16 vCPUs (Intel Xeon).", "r²SCAN+rVV10 first steps from several poses in the DFT code, 3 runs (73 atoms): 250 to 567 s each on 8 vCPUs (AMD EPYC).", "r²SCAN+rVV10 relaxation, 4 runs (73 atoms): 128 to 315 s each on 8 vCPUs (AMD EPYC).", "r²SCAN+rVV10 forces at displaced structures, for vibrations, in the DFT code (73 atoms): 5,322 s on 8 vCPUs (Intel Xeon).", "run in the DFT code that needed more memory: 649 s on 8 vCPUs (Intel Xeon).", "r²SCAN+rVV10 single point (73 atoms): 277 s on 16 vCPUs (AMD EPYC).", "r²SCAN+rVV10 single point, 2 runs (73 atoms): 304 to 360 s each on 8 vCPUs (AMD EPYC).", "rev-vdW-DF2 relaxation (73 atoms): 111 s on 8 vCPUs (AMD EPYC).", "rev-vdW-DF2 single point (73 atoms): 120 s on 8 vCPUs (Intel Xeon).", "vdW-DF2 relaxation (73 atoms): 483 s on 8 vCPUs (Intel Xeon).", "vdW-DF2 single point (73 atoms): 103 s on 8 vCPUs (AMD EPYC)."]}